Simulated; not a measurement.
{"formula": "TlBa2YCu2O7", "space_group": "P4/mmm", "property": "vacancy", "of": {"defect": "Cu vacancy", "charge": 0}, "method": {"name": "r²SCAN supercell, relaxed in a fixed cell", "program": "dft", "known_error": "In 25 pure metals the vacancy's energy was 0.3 eV from the measured one on average and up to 1.1 eV off, and five vacancies other than O's in compounds with a gap were 0.2 to 1.1 eV too low; no alloy or metallic compound was checked, and of magnetic compounds only two oxides, whose O vacancies were 0.3 and 0.9 eV too high."}, "notes": ["Only the neutral defect was calculated, though in a crystal with a gap a charged one may cost less.", "The values leave out spin–orbit coupling.", "The remaining notes are on the crystal's structure and ground state.", "r²SCAN can choose the wrong magnetic order, or give one to a crystal that really has none."], "caution": "The crystal's structure or ground state is in some doubt; see the notes after the results.", "structure": {"cell": {"a": 3.842, "c": 12.591}, "sites": [["Tl", "1a", 0, 0, 0], ["Ba", "2h", 0.5, 0.5, 0.207], ["Y", "1d", 0.5, 0.5, 0.5], ["Cu", "2g", 0, 0, 0.3737], ["O", "1c", 0.5, 0.5, 0], ["O", "2g", 0, 0, 0.1649], ["O", "4i", 0, 0.5, 0.3865]], "relaxed_in": "r²SCAN", "starting_structure": "a calculated one from the Materials Project"}, "values": {"formation_energy_with_its_atom_put_in_its_element_eV": null, "element_as": null, "change_of_net_moment_muB": null}, "ground_state": {"method": "r²SCAN", "program": "dft", "energy_above_hull_meV_per_atom": 0, "magnetic_order": "antiferromagnetic"}, "notes_on_the_results": {"notes": ["Its energy isn't settled. The crystal itself has a lower form, into which the defect lets it relax. With the atom put back, the supercell of 104 atoms relaxes to 6 meV per atom under the crystal, or 0.60 eV in all. There O has moved furthest, by 0.26 Å, and to within 0.1 Å the space group is Pmma. In a supercell of 104 atoms that repeats every 10.9 Å, the calculation gave 1.72 eV for the vacancy, against fcc Cu (space group Fm-3m). That is after 0.04 eV was taken off, by an estimate, for electrons or holes that crowd the bands. The vacancy is set against the supercell relaxed without it, which lies 0.60 eV under the undistorted crystal. The cell's net moment changed by 0.46 μB. A lone vacancy's energy in this crystal may be very different, so nothing here counts as a value. A learned potential (PET-OMat) finds the crystal itself ready to distort, as DFT does, so DFT started from the undistorted crystal. There was no general search for other minima, and one may be lower. Two further starting structures for DFT had a new bond between two of the vacancy's anions. One of those gave the lowest form, though those anions moved apart again. Its lead over the other forms may include the crystal's own gain.", "The remaining notes are on the crystal's structure and ground state.", "Without a U, the gap in r²SCAN of a compound with moments on an open d shell can be several times too narrow."]}, "run_times": {"this_property": ["The learned potential PET-OMat, relaxations of a supercell with a vacancy (103 atoms, 1 defect position): 55 s on 16 vCPUs (AMD EPYC).", "r²SCAN relaxation in a fixed cell, 4 runs (8 k-points, spin-polarised): from 1.9 min (103 atoms, 6 steps) to 6.6 min (103 atoms, 11 steps) on 16 vCPUs (Intel Xeon), summing to 16 min.", "r²SCAN single point, 10 runs (spin-polarised): from 39 s (26 atoms, 144 k-points) to 9.8 min (103 atoms, 36 k-points) on 16 vCPUs (Intel Xeon), summing to 50 min.", "r²SCAN single point (26 atoms, 32 k-points, spin-polarised): 19 s on 4 vCPUs (AMD EPYC).", "Together these used 18 vCPU-hours.", "Its runs, timed or not, include those on the perfect crystal, but not any shared ones behind its element's energy."]}}